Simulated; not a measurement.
{"formula": "AgHfO(AsO4)", "space_group": "C2/c", "property": "Bader charges", "method": {"name": "r²SCAN, with Bader's analysis of the density", "program": "our DFT code", "known_error": "In our tests on over 100 crystals, our DFT code's and VASP's mean charges of an element differed by 0.01 e in the median, and by about 0.3 e at most, in perchlorates, where our DFT code's match a calculation with all the electrons."}, "notes": ["A Bader charge is not an oxidation state: in a salt it's usually smaller, and in an alloy it also counts how the atoms share the space.", "Our own script averages the atoms' charges, and gives any maximum of the density on a bond between two like atoms of a non-metal or metalloid to those atoms.", "The values leave out spin–orbit coupling.", "The remaining notes are on the crystal's structure and ground state.", "r²SCAN puts Cu's and Ag's filled d levels too high, so such a compound's gap is typically 0.8 to 1.5 eV too narrow, and can close."], "values": {"mean_charges_e": {"Ag": 0.72, "Hf": 2.78, "As": 2.88, "O": -1.28}, "mean_basin_volumes_Å3": {"Ag": 19.6, "Hf": 10.0, "As": 7.6, "O": 14.7}}, "structure": {"cell": {"a": 7.156, "b": 8.985, "c": 7.628, "beta": 115.67}, "sites": [["Ag", "4e", 0, 0.3226, 0.25], ["Hf", "4a", 0, 0, 0], ["As", "4e", 0, 0.6762, 0.25], ["O", "4e", 0, 0.0709, 0.25], ["O", "8f", 0.0878, 0.2169, 0.6196], ["O", "8f", 0.1858, 0.4387, 0.9025]], "relaxed_in": "r²SCAN", "starting_structure": "a calculated one from the Alexandria database"}, "ground_state": {"method": "r²SCAN", "program": "our DFT code", "energy_above_hull_meV_per_atom": 22, "magnetic_order": "none"}, "run_times": {"this_property": ["Our DFT code, r²SCAN single point with Bader charges (16 atoms, 175 k-points): 9 s on 16 vCPUs (AMD EPYC)."]}}